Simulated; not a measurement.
{"formula": "La2Ni2Ag", "space_group": "P4/mbm", "property": "relaxed structure and formation energy", "method": {"name": "r²SCAN", "program": "dft", "known_error": "On alloys and other crystals with few anions or none in our tests, it missed measured formation enthalpies by 0.05 eV per atom and volumes by 1.5% on average. Its competing phases and elements may have used any of our builds. Put on one zero, their energies agreed within 0.13 meV per atom in nine of ten, but about one magnetic run in fifty ended in another state."}, "notes": ["A learned potential took the relaxation's first steps, and DFT finished it. No distortion of lower symmetry was looked for, except any that an order of spins or orbitals brings, so the crystal may be unstable against one.", "The hull is built from a list of measured and predicted phases of these elements, in the same method. Most of those were relaxed by a learned potential and then loosely by DFT, which in a few left the potential's cell as it was.", "In our tests the cohesive energies of 22 transition metals missed by 0.4 eV per atom on average, and a compound carries its elements' errors in proportion.", "The states at the Fermi level are averaged over about 0.1 eV.", "The formation energy is relative to double hcp La, ferromagnetic fcc Ni and fcc Ag."], "structure": {"cell": {"a": 7.537, "c": 3.818}, "sites": [["La", "4g", 0.1796, 0.6796, 0], ["Ni", "4h", 0.3846, 0.8846, 0.5], ["Ag", "2b", 0, 0, 0.5]], "relaxed_in": "r²SCAN", "before_relaxation": {"source": "a calculated one from the Open Quantum Materials Database", "space_group": "P4/mbm", "cell": {"a": 7.545, "c": 3.851}, "sites": [["La", "4g", 0.1776, 0.6776, 0], ["Ni", "4h", 0.3821, 0.8821, 0.5], ["Ag", "2b", 0, 0, 0.5]]}}, "values": {"formation_energy_eV_per_atom": -0.267, "energy_above_hull_meV_per_atom": 29, "cohesive_energy_eV_per_atom": 4.27, "band_gap_eV": 0.0, "states_at_fermi_level_per_eV_per_atom": 0.78, "unenhanced_sommerfeld_coefficient_mJ_per_K2_per_mol_of_atoms": 1.85, "density_g_per_cm3": 7.7, "volume_Å3_per_atom": 21.69, "magnetic_order": "none", "dimensions_of_bonding": 3, "is_polar": false, "nearest_neighbours_Å": {"Ni–Ni": 2.46, "La–Ni": 2.9, "Ni–Ag": 3.03}, "neighbours": {"La": "6 Ni (2 at 2.90 and 4 at 2.97 Å), 4 Ag at 3.36 Å and 7 La (2 at 3.82, 1 at 3.83 and 4 at 3.92 Å)", "Ni": "1 Ni at 2.46 Å, 6 La (2 at 2.90 and 4 at 2.97 Å) and 2 Ag at 3.03 Å", "Ag": "4 Ni at 3.03 Å and 8 La at 3.36 Å"}, "shortest_distances_of_other_pairs_Å": {"Ag–Ag": 3.82}, "lowest_mixture_of_other_formulas": [{"formula": "La4Ni2Ag3", "space_group": "P2/m", "share_of_atoms": 0.6, "formation_energy_eV_per_atom": -0.289, "structure_is_by_analogy": true}, {"formula": "La7Ni16", "space_group": "I-42m", "share_of_atoms": 0.341, "formation_energy_eV_per_atom": -0.278, "structure_is_from": "the Materials Project"}, {"formula": "LaNi", "space_group": "Cmcm", "share_of_atoms": 0.059, "formation_energy_eV_per_atom": -0.264, "structure_is_from": "the Materials Project"}], "energy_above_that_mixture_meV_per_atom": 17}, "notes_on_the_results": {"notes": ["The crystal lies 29 meV per atom above another structure of this formula, one from Alexandria in space group Cmmm. That structure has a formation energy of −0.296 eV per atom and 22.0 Å³ per atom, and is listed with 5 atoms in its primitive cell. On its own mesh of k-points, that structure's gap is zero in r²SCAN.", "No lower state came from starting with parallel or opposed spins."]}, "run_times": {"relaxation_and_ground_state": ["The learned potential PET-OMat, first guess at the structure, which DFT may not use (10 atoms): 10 s on 4 vCPUs (Intel Xeon).", "r²SCAN single point, 14 runs (10 atoms): from 7 s (192 k-points, light settings) to 37 s (160 k-points, spin-polarised, light settings) on 4 vCPUs (AMD EPYC), summing to 4.6 min.", "r²SCAN single point, 3 runs (20 atoms, 96 k-points, spin-polarised, light settings): 17 to 21 s each on 16 vCPUs, summing to 56 s.", "r²SCAN relaxation, 2 runs (10 atoms): 15 s (400 k-points, 4 steps) and 33 s (180 k-points, 5 steps) on 16 vCPUs (Intel Xeon).", "r²SCAN single point with band energies (10 atoms, 216 k-points, bands at 128 k-points): 11 s on 16 vCPUs (AMD EPYC).", "Together these used 50 vCPU-minutes."]}}